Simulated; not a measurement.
{"material": "HfS₂ on In₂Se₃-oct", "family": "stacked monolayers of unlike semiconductors", "design": {"first": "In2Se3-oct", "second": "HfS2"}, "what": "The band offsets of one monolayer on another. The barrier for an electron is the second sheet's conduction edge less the first's, and for a hole the first's valence edge less the second's. Where a sheet's two faces are of different elements, the one named last faces the other sheet. A polar sheet's free structure may be given either way up. No sheet's stability was tested. Structures are Cartesian, in Å.", "method": "Each free sheet is relaxed in r²SCAN+rVV10 within its structure type, after a rough relaxation in PBEsol. Its band edges against the vacuum are HSE06's, with r²SCAN's shift by spin–orbit coupling. A slightly strained common cell, relaxed in r²SCAN+rVV10, adds the dipole that joining makes. It stands for a twisted or incommensurate stack, on which the spacing and binding depend. The sheets' mixing of states and screening of each other are left out, as are excitons, and an alloy is one ordered cell. All is in VASP, without spin polarisation.", "check_against_measurements": {"summary": "No barrier for electrons was scored against a measurement in this family. Five between dichalcogenides of Mo, W or Pt were missed by 0.07 eV on average (Baranowski 2017, Li 2021, Catanzaro 2023, Zhao 2024, Zhang 2025). The one that was found for another sheet, from MoS₂ into BN, is converted from two measurements for holes that disagree (Xing 2020, Huberich 2026), and the calculation is 1.3 eV under their mean. The barrier for holes failed its check, mostly through doubtful measurements that it missed by up to 2.8 eV, as from WSe₂ into SnS₂ (Zribi 2019). It was 0.4 to 0.5 eV too small into BN from three dichalcogenides (Ulstrup 2019, Sushko 2020, Magorrian 2022), and 0.4 too large from MoSe₂ into PbI₂ (Xiao 2020). From WS₂ into GaS it is 0.97 eV, against 0.58 for stoichiometric GaS and 0.92 for a sulphur-poor film (Lu 2021). The least change below is a guess from those misses. No binding energy was checked.", "properties": {"barrier for electrons": {"bar": "unchecked", "least_change_taken_as_resolved": "0.6 eV"}}, "failed": {"barrier for holes": "an error in a change of 1.12 eV, against a bar of 0.35 and 1.07 for predicting no change, mostly through three doubtful measurements among nine"}}, "caution": "Some of these results are doubtful; see the notes after them.", "first": {"name": "In2Se3-oct", "formula": "In2Se3", "structure_type": "the polar α form, whose octahedral In is nearer the other sheet for oct, and whose tetrahedral In for tet", "edges_against_the_facing_vacuum_eV": {"r2SCAN": {"valence": -6.705, "conduction": -5.499}, "HSE06": {"valence": -6.989, "conduction": -5.432}, "HSE06_with_spin_orbit_shift": {"valence": -6.934, "conduction": -5.43}}, "edges_in_this_cell's_zone": ["Γ", "Γ"], "gap_eV": 1.504, "least_direct_gap_eV": 1.504, "vacuum_rise_from_far_to_facing_side_eV": 1.433, "before_relaxing": {"symbols": ["Se", "In", "Se", "In", "Se"], "cell": [[4.0348, 0.0, 0.0], [-2.0174, 3.494239, 0.0], [0.0, 0.0, 20.217328]], "positions": [[0.0, 0.0, 7.0], [0.0, 2.329493, 8.199109], [0.0, 2.329493, 10.819109], [2.0174, 1.164746, 12.018218], [0.0, 0.0, 13.217328]]}, "relaxed": {"symbols": ["Se", "In", "Se", "In", "Se"], "cell": [[4.032916, 0.0, 0.0], [-2.016458, 3.492607, 0.0], [0.0, 0.0, 20.744168]], "positions": [[0.0, 0.0, 7.0], [-0.0, 2.328405, 8.237844], [-0.0, 2.328405, 10.748834], [2.016458, 1.164202, 12.42927], [0.0, 0.0, 13.744168]]}}, "second": {"name": "HfS2", "formula": "HfS2", "structure_type": "octahedra, like CdI₂", "edges_against_the_facing_vacuum_eV": {"r2SCAN": {"valence": -6.692, "conduction": -5.065}, "HSE06": {"valence": -6.999, "conduction": -4.911}, "HSE06_with_spin_orbit_shift": {"valence": -6.925, "conduction": -4.918}}, "edges_in_this_cell's_zone": ["Γ", "M"], "gap_eV": 2.007, "least_direct_gap_eV": 2.883, "vacuum_rise_from_far_to_facing_side_eV": 0.0, "before_relaxing": {"symbols": ["S", "Hf", "S"], "cell": [[3.6465, 0.0, 0.0], [-1.82325, 3.157962, 0.0], [0.0, 0.0, 16.877623]], "positions": [[-0.0, 2.105308, 7.0], [0.0, 0.0, 8.438812], [1.82325, 1.052654, 9.877623]]}, "relaxed": {"symbols": ["S", "Hf", "S"], "cell": [[3.628752, 0.0, 0.0], [-1.814376, 3.142591, 0.0], [0.0, 0.0, 16.875097]], "positions": [[-0.0, 2.095061, 7.0], [-0.0, 0.0, 8.437548], [1.814376, 1.04753, 9.875097]]}}, "alignment": "type II, with electrons in In₂Se₃-oct and holes in HfS₂, 1.47 eV apart", "barriers_from_first_into_second_eV": {"electron": 0.54, "hole": -0.037}, "stack": {"principal_strains": [[0.0197, 0.0197], [-0.0186, -0.0186]], "spacing_A": 3.358, "rigid_binding_meV_per_A2": 13.42, "rise_of_second_sheet_by_the_dipole_eV": 0.028, "before_relaxing": {"symbols": ["Se", "In", "Se", "In", "Se", "Se", "In", "Se", "In", "Se", "Se", "In", "Se", "In", "Se", "S", "Hf", "S", "S", "Hf", "S", "S", "Hf", "S", "S", "Hf", "S"], "cell": [[7.12266, 0.0, 0.0], [3.56133, 6.168405, 0.0], [0.0, 0.0, 26.958265]], "positions": [[0.0, 0.0, 7.0], [2.37422, 0.0, 8.237844], [2.37422, 0.0, 10.748834], [4.74844, 4.11227, 12.42927], [0.0, 0.0, 13.744168], [3.56133, 2.056135, 7.0], [5.93555, 2.056135, 8.237844], [5.93555, 2.056135, 10.748834], [4.74844, 0.0, 12.42927], [3.56133, 2.056135, 13.744168], [7.12266, 4.11227, 7.0], [2.374221, 4.11227, 8.237844], [2.374221, 4.11227, 10.748834], [1.18711, 2.056135, 12.42927], [7.12266, 4.11227, 13.744168], [3.87133, 2.226135, 19.958265], [2.090665, 3.254203, 18.520717], [2.090665, 1.198068, 17.083168], [7.43266, 2.226135, 19.958265], [5.651995, 3.254203, 18.520717], [5.651995, 1.198068, 17.083168], [5.651996, 5.310338, 19.958265], [0.31, 0.17, 18.520717], [3.87133, 4.28227, 17.083168], [9.213325, 5.310338, 19.958265], [3.87133, 0.17, 18.520717], [7.43266, 4.28227, 17.083168]]}, "relaxed": {"symbols": ["Se", "In", "Se", "In", "Se", "Se", "In", "Se", "In", "Se", "Se", "In", "Se", "In", "Se", "S", "Hf", "S", "S", "Hf", "S", "S", "Hf", "S", "S", "Hf", "S"], "cell": [[7.12266, 0.0, 0.0], [3.56133, 6.168405, 0.0], [0.0, 0.0, 26.965863]], "positions": [[-0.000518, -0.000736, 7.000965], [2.374486, 0.001092, 8.198256], [2.375126, 0.000588, 10.719604], [4.740675, 4.113829, 12.3844], [0.00028, 6e-05, 13.678368], [3.560564, 2.056422, 7.0], [5.934052, 2.055977, 8.197835], [5.934159, 2.056565, 10.718245], [4.752152, 0.004824, 12.385739], [3.564029, 2.058296, 13.678924], [7.122031, 4.112386, 7.001622], [2.373539, 4.111048, 8.198599], [2.372471, 4.111339, 10.720133], [1.189146, 2.049452, 12.385627], [7.117664, 4.11001, 13.651978], [3.873952, 2.226112, 19.965863], [2.093168, 3.252911, 18.494221], [2.088959, 1.197449, 17.022389], [7.433735, 2.222205, 19.959878], [5.651271, 3.253896, 18.493551], [5.649947, 1.200139, 17.020751], [5.650419, 5.311043, 19.960016], [0.309194, 0.169656, 18.492067], [3.872412, 4.280397, 17.020801], [9.218161, 5.31154, 19.96132], [3.8716, 0.172823, 18.494345], [7.437231, 4.284728, 17.047746]]}}, "notes_on_the_results": {"warnings": ["One barrier is too near zero for this method to settle the type of alignment."]}, "run_times": ["r²SCAN+rVV10 relaxation of a free sheet in VASP, on 8×8 k-points (5 atoms): 721 s on 16 vCPUs (AMD EPYC).", "r²SCAN and HSE06 bands of a free sheet in VASP, on 12×12 k-points (5 atoms): 525 s on 16 vCPUs (Intel Xeon).", "r²SCAN bands of a free sheet with spin–orbit coupling in VASP, on 24×24 k-points (5 atoms): 746 s on 16 vCPUs (AMD EPYC).", "r²SCAN+rVV10 relaxation of a free sheet in VASP, on 9×9 k-points (3 atoms): 265 s on 16 vCPUs (Intel Xeon).", "r²SCAN and HSE06 bands of a free sheet in VASP, on 18×18 k-points (3 atoms): 206 s on 16 vCPUs (Intel Xeon).", "r²SCAN bands of a free sheet with spin–orbit coupling in VASP, on 36×36 k-points (3 atoms): 525 s on 16 vCPUs (AMD EPYC).", "r²SCAN+rVV10 search for the stack's spacing in VASP, on 3×3 k-points (27 atoms): 1,368 s on 16 vCPUs (Intel Xeon).", "r²SCAN+rVV10 relaxation of the stack in VASP, on 3×3 k-points (27 atoms): 1,201 s on 16 vCPUs (AMD EPYC).", "r²SCAN+rVV10 energy and dipole of the stack in VASP, on 3×3 k-points (27 atoms): 389 s on 16 vCPUs (AMD EPYC).", "r²SCAN+rVV10 energy and dipole of the stack's lower sheet in VASP, on 3×3 k-points (15 atoms): 202 s on 16 vCPUs (Intel Xeon).", "r²SCAN+rVV10 energy and dipole of the stack's upper sheet in VASP, on 3×3 k-points (12 atoms): 1,227 s on 16 vCPUs (AMD EPYC)."]}